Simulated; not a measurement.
{"formula": "Rb2S3", "space_group": "Cmc2_1", "property": "piezoelectric response", "method": {"name": "r²SCAN+rVV10, from the Berry phases and stresses of strained cells, the Born charges and the vibrations at Γ, at 0 K, with the response to a field in r²SCAN", "program": "dft", "known_error": "In our tests of r²SCAN on three crystals like wurtzite, d₃₃ was 2 to 20% from the measured one, and a soft crystal's coefficients, or those whose electrons' and atoms' parts largely cancel, can be much further off."}, "notes": ["The coefficients are the independent ones of one domain, in Voigt's notation, with x along a and y in the plane of a and b. e is for a held strain, and d for a free crystal. Both change sign in the inverted crystal.", "The remaining notes are on the crystal's structure and ground state.", "The gap in r²SCAN+rVV10 is typically 20 to 30% too narrow, by our tests."], "caution": "Some of these results are doubtful; see the notes after them.", "structure": {"cell": {"a": 7.449, "b": 10.387, "c": 7.616}, "sites": [["Rb", "4a", 0, 0.0733, 0], ["Rb", "4a", 0, 0.3957, 0.2258], ["S", "4a", 0, 0.2949, 0.6869], ["S", "8b", 0.2248, 0.3383, 0.8406]], "relaxed_in": "r²SCAN+rVV10", "starting_structure": "a measured one from the Crystallography Open Database"}, "values": {"largest_longitudinal_e_C_per_m2": 0.06, "largest_longitudinal_d_pC_per_N": 4.4, "largest_shear_d_pC_per_N": 13.7, "size_of_hydrostatic_d_pC_per_N": 0.8, "largest_longitudinal_g_mV_m_per_N": 87.6, "largest_thickness_coupling_k2_percent": 0.2, "largest_shear_thickness_coupling_k2_percent": 1.2, "largest_clamped_film_e31f_C_per_m2": 0.2, "largest_harvesting_figure_GPa": 0.76, "e_C_per_m2": {"e15": -0.01, "e24": -0.04, "e31": 0.18, "e32": -0.02, "e33": -0.04}, "d_pC_per_N": {"d15": -0.7, "d24": -4.4, "d31": 8.9, "d32": -4.7, "d33": -3.4}, "elastic_constants_GPa": {"C11": 33.9, "C12": 17.6, "C13": 11.5, "C22": 27.5, "C23": 12.6, "C33": 26.0, "C44": 9.0, "C55": 12.8, "C66": 13.9}}, "ground_state": {"method": "r²SCAN+rVV10", "program": "dft", "energy_above_hull_meV_per_atom": 0, "magnetic_order": "none"}, "notes_on_the_results": {"notes": ["The longitudinal e is largest in size along (x, y, z) = (0.86, 0.00, 0.51), at +0.06 C/m². Of that, −0.17 comes from the electrons with the atoms held, and +0.23 from the atoms' shifts, to which the vibration at 447 cm⁻¹ (100% S, by kinetic energy) gives +0.18.", "A plate's most nearly longitudinal thickness vibration has a coupling k² of up to 0.2%, with the plate's normal along (x, y, z) = (0.00, 0.61, 0.79). Along it, the static permittivity with the cell held is 5.7, and the stiffness against stretching is 28 GPa. A shear thickness vibration's k² is up to 1.2%, with the normal along (x, y, z) = (0.57, 0.00, 0.82). Its motion is along (x, y, z) = (0.73, 0.00, −0.68), with an e of 0.08 C/m² in size and a stiffness at zero field of 9.2 GPa. The static permittivity along that normal is 6.6.", "In a film that its substrate holds in the plane, the transverse coefficient e₃₁,f, which is the charge on its faces for a stretch in the plane, is up to 0.20 C/m² in size, with the film's normal along c. With that normal, e₃₁,f is +0.20 C/m² for a stretch along (x, y, z) = (1.00, 0.00, 0.00), against +0.01 for one across that. Of the +0.20, −0.04 comes from the electrons with the atoms held, and +0.24 from the atoms' shifts, to which the vibration at 107 cm⁻¹ (62% S and 38% Rb, by kinetic energy) gives +0.23. The harvesting figure e₃₁,f²/ε is up to 0.76 GPa, with the normal along c, where the film's relative permittivity is 5.9.", "In size, the largest longitudinal d is 4.4 pC/N, along (x, y, z) = (0.00, 0.69, 0.73). The largest voltage coefficient g of a plate with electrodes on its faces, which is d over the free crystal's permittivity, both along its normal, is 87.6 mV m/N, along (x, y, z) = (0.00, 0.73, 0.69). The largest shear coefficient of any cut is 13.7 pC/N in size, with the field along c, and the shear in the plane normal to the field. The hydrostatic coefficient, which is the polarisation that an equal pressure on all sides gives, is 0.8 pC/N in size. For a field along the polar axis, in whichever sense gives the larger result, the least of the three principal strain coefficients is −4.7 pC/N.", "The electrons' and the atoms' parts largely cancel, so e and the figures that follow from it are rough.", "The remaining notes are on the crystal's structure and ground state.", "Learned potentials relaxed some other structures of this formula and put them higher, and DFT didn't calculate them, so one may still be lower."]}, "run_times": {"this_property": ["r²SCAN+rVV10 finite-difference Γ-point phonons with their ground state (10 atoms, 60 k-points): 2.4 min on 4 vCPUs (Intel Xeon 6975P-C).", "r²SCAN DFPT permittivity and Born charges with their ground state (10 atoms, 60 k-points, further k-points of its own for the field's response): 21 s on 16 vCPUs (AMD EPYC).", "r²SCAN+rVV10 single point with Berry-phase polarisation, 6 runs (10 atoms, 180 k-points): 28 s to 2.4 min each on 4 vCPUs, summing to 7.2 min.", "r²SCAN+rVV10 single point with Berry-phase polarisation (10 atoms, 180 k-points): 25 s on 16 vCPUs (Intel Xeon).", "Together these used 50 vCPU-minutes."]}}